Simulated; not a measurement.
{"material": "TiN(001) on B-ended ZrB₂(0001) (aluminium diboride structure)", "family": "metal films on borides", "design": {"metal": "TiN(001)", "substrate": "ZrB2(0001):B"}, "interface": "TiN(001) on B-ended ZrB₂(0001) (aluminium diboride structure)", "metal_structure": "rock salt", "model": "A clean film on a clean face, at 0 K. It is strained to a common cell with at least six of its atoms to a layer, and never to a smaller one or a multiple of that, even where the two lattices match, so it usually meets the face at many different sites. The work of adhesion is the work to part them, or twice the metal's surface energy if that is less. The contact angle follows from it by the Young–Dupré equation.", "method": "r²SCAN+rVV10 with PAW at 450 eV, in the DFT code. The learned potential PET-MAD searched for the face's reconstruction and the film's placing, and DFT relaxed the lowest that it found, with the ceramic's lower half held and the film's outer layers rigid. There is no dipole correction. The metal's surface energy is for the film's own strain, by r²SCAN+rVV10, with its own PAW datasets and a smooth cutoff centred on 510 eV. The crystal was strained in the plane as the film is, and its planes' spacing was relaxed. A slab of eight such planes, with one cell in the plane and so no room to reconstruct, was relaxed, and counted from that crystal. With no strain that method gives 1.77 J/m², against 1.78 at 450 eV in the DFT code. Each material's crystal, the ceramic's surface energy and an insulator's band edges were calculated once beforehand, and aren't among this design's timed runs. The crystals and edges are from the DFT code, and a surface energy whose method isn't given above is from the DFT code.", "check_against_measurements": {"summary": "The work of adhesion was compared with published wetting, mostly read at second hand (Samsonov 1973, Passerone 2006 and 2007, and others). Nearly all is of liquid drops, whose works were divided by 0.78, the median ratio of the liquids' measured tensions to the calculated surface energies. On 18 pairs, changes were 1.21 J/m² off, against 1.36 for predicting none. All 18 were calculated to wet fully, though 13 were measured at over 90°, perhaps on oxidised faces. Each value is then twice the metal's surface energy, whatever the substrate. With one disputed pair, Cu on TiB₂, the method is no better than predicting no change. The height is unchecked. Those pairs are all on TiB₂, ZrB₂ and HfB₂, so the other borides are unchecked, as are films of Sb, Bi and compounds.", "properties": {"work of adhesion": {"bar": "missed, with an error in a change of 1.21 J/m² where at most 0.45 was allowed, and 55% of signs right where 80% were needed", "least_change_taken_as_resolved": "1.3 J/m²"}}}, "warnings": ["The film is perfectly ordered, and none of its elements is let gather at a face. Its contact angle is only formal."], "caution": "Some of these results are doubtful; see the notes after them.", "work_of_adhesion_J_per_m2": 2.84, "work_to_part_J_per_m2": 2.84, "work_to_part_before_sides_relax_J_per_m2": 4.62, "work_to_part_by_PET_MAD_J_per_m2": 1.49, "given_back_as_sides_relax_J_per_m2": {"film": 1.67, "ceramic": 0.1}, "contact_angle_degrees": 61, "metal_surface_energy_J_per_m2": 1.91, "ceramic_surface_energy_mean_of_both_faces_J_per_m2": 4.35, "first_layer_above_highest_ceramic_atom_angstrom": 2.31, "first_layer_to_nearest_ceramic_atom": {"N–B": {"least_angstrom": 2.52, "mean_angstrom": 2.68, "film_atoms": 11, "film_atoms_near_the_least": 11, "near_means_within_angstrom": 0.35}, "N–Zr": {"least_angstrom": 4.26, "mean_angstrom": 4.38, "film_atoms": 11, "film_atoms_near_the_least": 11, "near_means_within_angstrom": 0.35}, "Ti–B": {"least_angstrom": 2.32, "mean_angstrom": 2.39, "film_atoms": 11, "film_atoms_near_the_least": 11, "near_means_within_angstrom": 0.35}, "Ti–Zr": {"least_angstrom": 3.57, "mean_angstrom": 4.08, "film_atoms": 11, "film_atoms_near_the_least": 2, "near_means_within_angstrom": 0.35}}, "in_the_top_angstrom_of_a_cell_of_the_bare_face": "2 B", "area_angstrom2": 104.0, "film_principal_strains": [0.059, 0.0005], "angle_as_laid_between_film_shortest_in_plane_bond_and_face_shortest_repeat_degrees": 3.2, "k_mesh": [3, 3, 1], "structure_relaxed_by_PET_MAD": {"cell_angstrom": [[-4.746, 8.22, 0.0], [-7.91, -8.22, 0.0], [0.0, 0.0, 28.485]], "elements": ["B", "B", "B", "B", "B", "B", "B", "B", "B", "B", "B", "B", "B", "B", "B", "B", "B", "B", "B", "B", "B", "B", "B", "B", "Zr", "Zr", "Zr", "Zr", "Zr", "Zr", "Zr", "Zr", "Zr", "Zr", "Zr", "Zr", "B", "B", "B", "B", "B", "B", "B", "B", "B", "B", "B", "B", "B", "B", "B", "B", "B", "B", "B", "B", "B", "B", "B", "B", "Zr", "Zr", "Zr", "Zr", "Zr", "Zr", "Zr", "Zr", "Zr", "Zr", "Zr", "Zr", "B", "B", "B", "B", "B", "B", "B", "B", "B", "B", "B", "B", "B", "B", "B", "B", "B", "B", "B", "B", "B", "B", "B", "B", "Zr", "Zr", "Zr", "Zr", "Zr", "Zr", "Zr", "Zr", "Zr", "Zr", "Zr", "Zr", "Ti", "Ti", "Ti", "Ti", "Ti", "Ti", "Ti", "Ti", "Ti", "Ti", "Ti", "N", "N", "N", "N", "N", "N", "N", "N", "N", "N", "N", "Ti", "Ti", "Ti", "Ti", "Ti", "Ti", "Ti", "Ti", "Ti", "Ti", "Ti", "N", "N", "N", "N", "N", "N", "N", "N", "N", "N", "N", "Ti", "Ti", "Ti", "Ti", "Ti", "Ti", "Ti", "Ti", "Ti", "Ti", "Ti", "N", "N", "N", "N", "N", "N", "N", "N", "N", "N", "N", "Ti", "Ti", "Ti", "Ti", "Ti", "Ti", "Ti", "Ti", "Ti", "Ti", "Ti", "N", "N", "N", "N", "N", "N", "N", "N", "N", "N", "N"], "positions_angstrom": [[-9.434, -1.848, 14.252], [-7.93, 0.973, 14.285], [-6.396, 3.657, 14.289], [-7.889, -4.572, 14.257], [-6.298, -1.842, 14.269], [-4.761, 0.911, 14.281], [-3.168, 3.636, 14.305], [-11.077, 0.93, 14.283], [-4.771, -4.546, 14.23], [-3.144, -1.834, 14.27], [-1.584, 0.891, 14.222], [-4.717, 6.41, 14.297], [-7.883, -0.968, 14.287], [-6.38, 1.854, 14.253], [-4.74, 4.586, 14.303], [-6.299, -3.67, 14.231], [-4.738, -0.923, 14.283], [-3.189, 1.815, 14.296], [-9.42, -3.653, 14.29], [-9.515, 1.848, 14.266], [-7.928, 4.575, 14.257], [-1.575, -0.887, 14.224], [-7.924, -6.381, 14.27], [-11.055, -0.907, 14.287], [-9.474, -0.013, 12.543], [-7.941, 2.762, 12.496], [-6.31, 5.485, 12.515], [-7.874, -2.756, 12.497], [-6.342, 0.019, 12.542], [-4.775, 2.76, 12.552], [-3.13, 5.465, 12.554], [-6.339, -5.491, 12.487], [-4.732, -2.724, 12.488], [-3.173, 0.007, 12.505], [-1.596, 2.74, 12.514], [-4.732, 8.218, 12.506], [-9.488, -1.829, 10.74], [-7.911, 0.914, 10.733], [-6.326, 3.658, 10.734], [-7.91, -4.568, 10.728], [-6.326, -1.82, 10.73], [-4.751, 0.921, 10.734], [-3.166, 3.656, 10.741], [-11.07, 0.905, 10.731], [-4.748, -4.564, 10.722], [-3.158, -1.821, 10.728], [-1.582, 0.913, 10.729], [-4.734, 6.392, 10.741], [-7.906, -0.912, 10.734], [-6.329, 1.83, 10.74], [-4.741, 4.567, 10.741], [-6.323, -3.654, 10.723], [-4.747, -0.903, 10.732], [-3.172, 1.829, 10.741], [-9.49, -3.656, 10.735], [-9.491, 1.822, 10.731], [-7.906, 4.57, 10.729], [-1.579, -0.911, 10.73], [-7.912, -6.398, 10.728], [-11.066, -0.92, 10.735], [-9.492, -0.0, 8.962], [-7.91, 2.74, 8.962], [-6.328, 5.48, 8.962], [-7.91, -2.74, 8.962], [-6.328, -0.0, 8.962], [-4.746, 2.74, 8.962], [-3.164, 5.48, 8.962], [-6.328, -5.48, 8.962], [-4.746, -2.74, 8.962], [-3.164, -0.0, 8.962], [-1.582, 2.74, 8.962], [0.0, 0.0, 8.962], [-9.492, -1.826, 7.189], [-7.91, 0.914, 7.189], [-6.328, 3.654, 7.189], [-7.91, -4.566, 7.189], [-6.328, -1.826, 7.189], [-4.746, 0.914, 7.189], [-3.164, 3.654, 7.189], [-11.074, 0.914, 7.189], [-4.746, -4.566, 7.189], [-3.164, -1.826, 7.189], [-1.582, 0.914, 7.189], [-4.746, 6.394, 7.189], [-7.911, -0.914, 7.189], [-6.329, 1.826, 7.189], [-4.747, 4.566, 7.189], [-6.329, -3.654, 7.189], [-4.747, -0.914, 7.189], [-3.165, 1.826, 7.189], [-9.493, -3.654, 7.189], [-9.493, 1.826, 7.189], [-7.911, 4.566, 7.189], [-1.583, -0.914, 7.189], [-7.911, -6.394, 7.189], [-11.074, -0.914, 7.189], [-9.492, -0.0, 5.5], [-7.91, 2.74, 5.5], [-6.328, 5.48, 5.5], [-7.91, -2.74, 5.5], [-6.328, -0.0, 5.5], [-4.746, 2.74, 5.5], [-3.164, 5.48, 5.5], [-6.328, -5.48, 5.5], [-4.746, -2.74, 5.5], [-3.164, -0.0, 5.5], [-1.582, 2.74, 5.5], [-0.0, -0.0, 5.5], [-15.178, -3.239, 16.521], [-10.276, 4.118, 16.557], [-9.739, 1.12, 16.546], [-12.723, 0.174, 16.003], [-15.756, -0.17, 16.003], [-18.721, -1.095, 16.547], [-13.277, 3.266, 16.523], [-16.333, 2.661, 16.62], [-14.639, -6.281, 16.594], [-13.834, 6.286, 16.598], [-12.124, -2.649, 16.619], [-16.373, -5.24, 16.798], [-11.427, 2.322, 16.786], [-10.927, -0.767, 16.743], [-13.993, -1.502, 16.735], [-17.023, -2.292, 16.783], [-12.091, 5.252, 16.799], [-14.469, 1.516, 16.737], [-17.54, 0.784, 16.745], [-7.899, 0.015, 16.765], [-15.077, 4.495, 16.785], [-13.375, -4.474, 16.787], [-13.386, -4.467, 18.78], [-16.402, -5.209, 18.774], [-7.901, 0.011, 18.761], [-10.968, -0.728, 18.737], [-13.965, -1.435, 18.728], [-16.933, -2.191, 18.759], [-11.522, 2.212, 18.76], [-14.493, 1.451, 18.725], [-17.492, 0.744, 18.741], [-12.054, 5.229, 18.774], [-15.072, 4.479, 18.783], [-15.166, -3.335, 18.73], [-10.269, 4.122, 18.749], [-9.707, 1.118, 18.732], [-12.718, 0.374, 18.78], [-15.734, -0.356, 18.781], [-18.746, -1.099, 18.732], [-13.284, 3.355, 18.731], [-16.301, 2.621, 18.732], [-14.584, -6.34, 18.742], [-13.869, 6.362, 18.742], [-12.15, -2.602, 18.73], [-15.161, -3.354, 20.872], [-10.271, 4.119, 20.872], [-9.696, 1.13, 20.872], [-12.716, 0.382, 20.872], [-15.736, -0.365, 20.872], [-18.756, -1.112, 20.872], [-13.291, 3.372, 20.872], [-16.311, 2.624, 20.872], [-14.586, -6.343, 20.872], [-13.866, 6.361, 20.872], [-12.141, -2.607, 20.872], [-16.383, -5.222, 20.872], [-11.493, 2.251, 20.872], [-10.918, -0.738, 20.872], [-13.938, -1.486, 20.872], [-16.958, -2.233, 20.872], [-12.069, 5.24, 20.872], [-14.514, 1.503, 20.872], [-17.534, 0.756, 20.872], [-7.898, 0.009, 20.872], [-15.089, 4.492, 20.872], [-13.363, -4.475, 20.872], [-13.363, -4.475, 22.985], [-16.383, -5.222, 22.985], [-7.898, 0.009, 22.985], [-10.918, -0.738, 22.985], [-13.938, -1.486, 22.985], [-16.958, -2.233, 22.985], [-11.494, 2.251, 22.985], [-14.514, 1.503, 22.985], [-17.534, 0.756, 22.985], [-12.069, 5.24, 22.985], [-15.089, 4.492, 22.985], [-15.161, -3.354, 22.985], [-10.271, 4.119, 22.985], [-9.696, 1.13, 22.985], [-12.716, 0.382, 22.985], [-15.736, -0.365, 22.985], [-18.756, -1.112, 22.985], [-13.291, 3.372, 22.985], [-16.311, 2.624, 22.985], [-14.586, -6.343, 22.985], [-13.866, 6.361, 22.985], [-12.141, -2.607, 22.985]]}, "structure_relaxed_by_DFT": {"cell_angstrom": [[-4.746, 8.22, 0.0], [-7.91, -8.22, 0.0], [0.0, 0.0, 28.485]], "elements": ["B", "B", "B", "B", "B", "B", "B", "B", "B", "B", "B", "B", "B", "B", "B", "B", "B", "B", "B", "B", "B", "B", "B", "B", "Zr", "Zr", "Zr", "Zr", "Zr", "Zr", "Zr", "Zr", "Zr", "Zr", "Zr", "Zr", "B", "B", "B", "B", "B", "B", "B", "B", "B", "B", "B", "B", "B", "B", "B", "B", "B", "B", "B", "B", "B", "B", "B", "B", "Zr", "Zr", "Zr", "Zr", "Zr", "Zr", "Zr", "Zr", "Zr", "Zr", "Zr", "Zr", "B", "B", "B", "B", "B", "B", "B", "B", "B", "B", "B", "B", "B", "B", "B", "B", "B", "B", "B", "B", "B", "B", "B", "B", "Zr", "Zr", "Zr", "Zr", "Zr", "Zr", "Zr", "Zr", "Zr", "Zr", "Zr", "Zr", "Ti", "Ti", "Ti", "Ti", "Ti", "Ti", "Ti", "Ti", "Ti", "Ti", "Ti", "N", "N", "N", "N", "N", "N", "N", "N", "N", "N", "N", "Ti", "Ti", "Ti", "Ti", "Ti", "Ti", "Ti", "Ti", "Ti", "Ti", "Ti", "N", "N", "N", "N", "N", "N", "N", "N", "N", "N", "N", "Ti", "Ti", "Ti", "Ti", "Ti", "Ti", "Ti", "Ti", "Ti", "Ti", "Ti", "N", "N", "N", "N", "N", "N", "N", "N", "N", "N", "N", "Ti", "Ti", "Ti", "Ti", "Ti", "Ti", "Ti", "Ti", "Ti", "Ti", "Ti", "N", "N", "N", "N", "N", "N", "N", "N", "N", "N", "N"], "positions_angstrom": [[-9.45, -1.844, 14.23], [-7.928, 0.956, 14.264], [-6.382, 3.665, 14.265], [-7.906, -4.57, 14.209], [-6.31, -1.838, 14.217], [-4.748, 0.912, 14.233], [-3.169, 3.631, 14.261], [-11.082, 0.912, 14.265], [-4.776, -4.551, 14.214], [-3.14, -1.827, 14.252], [-1.587, 0.884, 14.19], [-4.717, 6.414, 14.255], [-7.892, -0.956, 14.265], [-6.369, 1.844, 14.231], [-4.74, 4.59, 14.262], [-6.3, -3.672, 14.214], [-4.736, -0.911, 14.267], [-3.19, 1.807, 14.257], [-9.439, -3.665, 14.264], [-9.508, 1.836, 14.213], [-7.916, 4.57, 14.213], [-1.575, -0.882, 14.189], [-7.932, -6.392, 14.25], [-11.071, -0.912, 14.231], [-9.485, -0.013, 12.526], [-7.932, 2.756, 12.505], [-6.316, 5.499, 12.507], [-7.886, -2.754, 12.506], [-6.334, 0.013, 12.527], [-4.764, 2.753, 12.539], [-3.146, 5.467, 12.538], [-6.34, -5.497, 12.492], [-4.733, -2.723, 12.493], [-3.168, 0.005, 12.483], [-1.594, 2.722, 12.506], [-4.741, 8.215, 12.483], [-9.486, -1.829, 10.738], [-7.913, 0.914, 10.74], [-6.329, 3.657, 10.74], [-7.91, -4.568, 10.731], [-6.326, -1.824, 10.731], [-4.754, 0.919, 10.74], [-3.168, 3.656, 10.737], [-11.07, 0.91, 10.733], [-4.748, -4.566, 10.731], [-3.162, -1.828, 10.729], [-1.582, 0.914, 10.732], [-4.739, 6.388, 10.741], [-7.907, -0.914, 10.74], [-6.333, 1.829, 10.738], [-4.742, 4.564, 10.738], [-6.325, -3.654, 10.731], [-4.75, -0.91, 10.734], [-3.171, 1.832, 10.741], [-9.49, -3.657, 10.74], [-9.493, 1.824, 10.731], [-7.91, 4.569, 10.732], [-1.582, -0.914, 10.732], [-7.911, -6.392, 10.729], [-11.065, -0.919, 10.74], [-9.492, 0.0, 8.962], [-7.91, 2.74, 8.962], [-6.328, 5.48, 8.962], [-7.91, -2.74, 8.962], [-6.328, 0.0, 8.962], [-4.746, 2.74, 8.962], [-3.164, 5.48, 8.962], [-6.328, -5.48, 8.962], [-4.746, -2.74, 8.962], [-3.164, 0.0, 8.962], [-1.582, 2.74, 8.962], [0.0, 0.0, 8.962], [-9.492, -1.826, 7.189], [-7.91, 0.914, 7.189], [-6.328, 3.654, 7.189], [-7.91, -4.566, 7.189], [-6.328, -1.826, 7.189], [-4.746, 0.914, 7.189], [-3.164, 3.654, 7.189], [-11.074, 0.914, 7.189], [-4.746, -4.566, 7.189], [-3.164, -1.826, 7.189], [-1.582, 0.914, 7.189], [-4.746, 6.394, 7.189], [-7.911, -0.914, 7.189], [-6.329, 1.826, 7.189], [-4.747, 4.566, 7.189], [-6.329, -3.654, 7.189], [-4.747, -0.914, 7.189], [-3.165, 1.826, 7.189], [-9.493, -3.654, 7.189], [-9.493, 1.826, 7.189], [-7.911, 4.566, 7.189], [-1.583, -0.914, 7.189], [-7.911, -6.394, 7.189], [-11.074, -0.914, 7.189], [-9.492, 0.0, 5.5], [-7.91, 2.74, 5.5], [-6.328, 5.48, 5.5], [-7.91, -2.74, 5.5], [-6.328, 0.0, 5.5], [-4.746, 2.74, 5.5], [-3.164, 5.48, 5.5], [-6.328, -5.48, 5.5], [-4.746, -2.74, 5.5], [-3.164, 0.0, 5.5], [-1.582, 2.74, 5.5], [-0.0, 0.0, 5.5], [-15.196, -3.302, 16.442], [-10.266, 4.13, 16.558], [-9.689, 1.159, 16.428], [-12.694, 0.268, 16.046], [-15.771, -0.254, 16.044], [-18.777, -1.126, 16.426], [-13.248, 3.314, 16.446], [-16.307, 2.643, 16.552], [-14.572, -6.263, 16.565], [-13.897, 6.267, 16.565], [-12.151, -2.621, 16.551], [-16.356, -5.238, 16.741], [-11.427, 2.305, 16.722], [-10.939, -0.759, 16.749], [-13.99, -1.524, 16.707], [-17.035, -2.294, 16.724], [-12.107, 5.253, 16.742], [-14.468, 1.544, 16.706], [-17.521, 0.775, 16.749], [-7.894, 0.016, 16.747], [-15.089, 4.541, 16.756], [-13.369, -4.52, 16.756], [-13.387, -4.45, 18.72], [-16.4, -5.221, 18.706], [-7.902, 0.011, 18.691], [-10.946, -0.725, 18.692], [-13.957, -1.442, 18.666], [-16.938, -2.189, 18.68], [-11.521, 2.206, 18.682], [-14.503, 1.458, 18.665], [-17.512, 0.743, 18.692], [-12.058, 5.242, 18.705], [-15.073, 4.466, 18.721], [-15.176, -3.345, 18.675], [-10.275, 4.119, 18.686], [-9.698, 1.134, 18.681], [-12.718, 0.38, 18.702], [-15.741, -0.363, 18.701], [-18.762, -1.116, 18.681], [-13.283, 3.361, 18.676], [-16.298, 2.625, 18.678], [-14.582, -6.34, 18.699], [-13.878, 6.359, 18.698], [-12.16, -2.608, 18.679], [-15.164, -3.354, 20.814], [-10.275, 4.119, 20.814], [-9.699, 1.13, 20.814], [-12.72, 0.382, 20.814], [-15.74, -0.365, 20.814], [-18.76, -1.112, 20.814], [-13.295, 3.372, 20.814], [-16.315, 2.624, 20.814], [-14.589, -6.343, 20.814], [-13.87, 6.361, 20.814], [-12.144, -2.607, 20.814], [-16.387, -5.222, 20.814], [-11.497, 2.251, 20.814], [-10.922, -0.739, 20.814], [-13.942, -1.486, 20.814], [-16.962, -2.233, 20.814], [-12.072, 5.24, 20.814], [-14.517, 1.503, 20.814], [-17.537, 0.756, 20.814], [-7.902, 0.009, 20.814], [-15.092, 4.492, 20.814], [-13.367, -4.475, 20.814], [-13.367, -4.475, 22.927], [-16.387, -5.222, 22.927], [-7.902, 0.009, 22.927], [-10.922, -0.739, 22.927], [-13.942, -1.486, 22.927], [-16.962, -2.233, 22.927], [-11.497, 2.251, 22.927], [-14.517, 1.503, 22.927], [-17.537, 0.756, 22.927], [-12.072, 5.24, 22.927], [-15.092, 4.492, 22.927], [-15.164, -3.354, 22.927], [-10.275, 4.119, 22.927], [-9.699, 1.13, 22.927], [-12.72, 0.382, 22.927], [-15.74, -0.365, 22.927], [-18.76, -1.112, 22.927], [-13.295, 3.372, 22.927], [-16.315, 2.624, 22.927], [-14.589, -6.343, 22.927], [-13.87, 6.361, 22.927], [-12.144, -2.607, 22.927]]}, "notes_on_the_results": {"warnings": ["To fit the cell, the film's area is enlarged by over 5%. The metal's surface energy is that strained film's. The comparison with measurements used unstrained ones, so it doesn't test this one.", "The work to part, the contact angle and any cap on the work of adhesion are the strained film's too. A thick film or a drop would shed the strain, and its values would need a less strained cell."]}, "run_times": ["search of a film's placings with PET-MAD (196 atoms): 148 s on 16 vCPUs (AMD EPYC).", "r²SCAN+rVV10 relaxation of a slab, 5 runs (88 to 196 atoms): 46 to 839 s each on 16 vCPUs (AMD EPYC).", "r²SCAN+rVV10 relaxation of a metal's crystal and slab, 2 runs (16 atoms): 57 to 81 s each on 16 vCPUs (Intel Xeon)."]}